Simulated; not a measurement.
{"material": "amorphous Ta₂O₅", "defect": "electrons trapped by the film itself, singly and as a closed-shell pair", "method": "These results are calculated by density functional theory, in the hybrid HSE06 unless a key names another functional. The film is modelled by 6 periodic cells, with no surface, which were chosen from 8 for a low energy and a wide gap. First the learned potential PET-MAD-S 1.6 quenched them from the melt at about 70 K/ps, with springs to keep hot anions from pairing. r²SCAN then aged each by keeping whichever of over 100 local disturbances lowered it, and r²SCAN+rVV10 relaxed it to zero stress. Plain r²SCAN then relaxed its atoms once more. Each site is one cell, with the deepest trap that was found in it at each charge. A pair can lie elsewhere than a single carrier, or switch several bonds, so U needn't be one trap's. Our plane-wave PAW DFT code relaxed each charge at fixed volume and spin, first in r²SCAN (500 eV) from distorted starts and from the neighbouring charges' structures, and then in HSE06 (450 eV) from the best of those, at Γ. Spin–orbit coupling and zero-point motion are left out. Charged cells have Kumagai and Oba's correction, and vertical levels that of Gake et al., both in our own code, with the film's dielectric constants from perturbation theory in r²SCAN, at Γ in one to three of its cells.", "known_error": "In our tests, mostly on vacancies, H and main-group guests in oxides and nitrides, a site's thermodynamic level in HSE06 moved by 0.05 eV in VASP at the same structures (root mean square), by 0.2 in a cell four times as large, and by 0.2 with 60% more starts, which moved a mean of six sites by 0.1. Most hardly moved, and a few by 1 eV or more. Those starts moved HSE06's vertical levels by 0.4 eV, and formation energies in both HSE06 and r²SCAN by 0.2, apart from two sites in Si₃N₄. Where we compared them, HSE06's gaps of such cells lay from about 1.5 eV under measured ones (SiO₂ and AlN) to about 1 over (Nb₂O₅), so whether a level near an edge is in a real film's gap isn't settled.", "check_against_measurements": "In HSE06, eleven vertical levels in amorphous oxides were 0.9 eV from measured absorption, photoemission and detrapping energies (root mean square), which misses our bar of 0.6, though an absorption also has the attraction that these leave out. The error in a change was 1.2 eV, against 2.1 for predicting none. HSE06's thermodynamic levels in two silicate glasses failed against redox potentials in melts: under 80% of pairs were in order, and changes were worse than predicting none. A melt compensates each charge and these cells don't, and the errors follow the defect's charge, by about 1 eV for each unit.", "definitions": "A level is the Fermi level at which two relaxed charges are equal in energy, whatever barrier lies between them. A vertical level keeps the atoms of its first charge, and has no attraction between electron and hole. Each method's edges are its own highest filled and lowest empty levels of the same cell with nothing added. They can be tail states, and they and the film's own traps can lie on the miscoordinated atoms that a fast quench leaves. U is the level at which a charge gains an electron less that at which it loses one. A carrier counts as spread if under about half of it lies in a sphere of 15 atoms' volume. So small a cell can't hold a shallow, hydrogen-like state. A state with no unpaired electron is spin-restricted. Each method has its own state of each charge, which is the lowest that it found, except that one with a spread carrier has to be 0.7 eV lower to count. Charges that weren't tried can be lower, as the film itself can trap further carriers. A bond is any contact within 0.45 Å of the covalent radii's sum that no third atom bridges at over 80°.", "charges_tried": ["0", "−1", "−2"], "sites": 6, "levels": [{"charges": "0/−1", "above_valence_edge_in_hse06_ev": {"mean": 4.6, "standard_deviation": 0.14, "sites": 6}, "below_conduction_edge_in_hse06_ev": {"mean": 0.28, "standard_deviation": 0.1, "sites": 6}, "above_valence_edge_by_site_in_hse06_ev": [4.47, 4.52, 4.62, 4.83, 4.48, 4.67], "above_valence_edge_in_r2scan_ev": {"mean": 3.73, "standard_deviation": 0.1, "sites": 6}}, {"charges": "−1/−2", "above_valence_edge_in_hse06_ev": {"mean": 4.71, "standard_deviation": 0.18, "sites": 6}, "below_conduction_edge_in_hse06_ev": {"mean": 0.18, "standard_deviation": 0.23, "sites": 6}, "above_valence_edge_by_site_in_hse06_ev": [4.51, 4.79, 4.99, 4.67, 4.77, 4.53], "above_valence_edge_in_r2scan_ev": {"mean": 3.86, "standard_deviation": 0.1, "sites": 5}, "notes_on_hse06": ["At 1 of the 6 sites it lies above the conduction edge, so charge −2 is at best metastable."]}, {"charges": "0/−2", "above_valence_edge_in_hse06_ev": {"mean": 4.65, "standard_deviation": 0.11, "sites": 6}, "below_conduction_edge_in_hse06_ev": {"mean": 0.23, "standard_deviation": 0.13, "sites": 6}, "above_valence_edge_by_site_in_hse06_ev": [4.49, 4.66, 4.81, 4.75, 4.62, 4.6], "above_valence_edge_in_r2scan_ev": {"mean": 3.8, "standard_deviation": 0.08, "sites": 5}, "notes_on_hse06": ["At 1 of the 6 sites it lies above the conduction edge, so charge −2 is at best metastable."]}], "vertical_levels": [{"from_charge": "−1", "to_charge": "0", "above_valence_edge_in_hse06_ev": {"mean": 3.78, "standard_deviation": 0.34, "sites": 6}, "below_conduction_edge_in_hse06_ev": {"mean": 1.1, "standard_deviation": 0.32, "sites": 6}, "above_valence_edge_by_site_in_hse06_ev": [3.43, 3.68, 4.14, 4.25, 3.46, 3.75]}, {"from_charge": "−2", "to_charge": "−1", "above_valence_edge_in_hse06_ev": {"mean": 3.85, "standard_deviation": 0.47, "sites": 6}, "below_conduction_edge_in_hse06_ev": {"mean": 1.04, "standard_deviation": 0.51, "sites": 6}, "above_valence_edge_by_site_in_hse06_ev": [3.51, 3.84, 4.73, 3.74, 3.86, 3.42]}], "u_by_charge_in_hse06_ev": {"−1": {"mean": 0.11, "standard_deviation": 0.23, "sites": 6}}, "states_in_hse06": [{"charge": "0", "sites_where_it_is_the_lowest_of_the_charges_tried_somewhere_in_the_gap": 6, "sites_by_unpaired_electrons": {"0": 6}}, {"charge": "−1", "sites_by_where_its_carriers_lie": {"bound": 6}, "sites_where_it_is_the_lowest_of_the_charges_tried_somewhere_in_the_gap": 4, "sites_by_unpaired_electrons": {"1": 6}, "sites_by_element_with_most_spin": {"Ta": 6}}, {"charge": "−2", "sites_by_where_its_carriers_lie": {"bound": 6}, "sites_where_it_is_the_lowest_of_the_charges_tried_somewhere_in_the_gap": 5, "sites_by_unpaired_electrons": {"0": 6}}], "film": {"cells": 6, "atoms_in_a_cell": {"O": 75, "Ta": 30}, "atoms_of_all_its_cells_by_number_of_bonds_in_r2scan": {"O": {"2": 305, "3": 144, "4": 1}, "Ta": {"4": 2, "5": 50, "6": 109, "7": 18, "8": 1}}, "density_in_r2scan_rvv10_g_per_cm3": 7.66, "static_dielectric_constant_in_r2scan": 22.49, "electronic_dielectric_constant_in_r2scan": 4.44, "gap_in_hse06_ev": 4.88, "gap_in_r2scan_ev": 3.78}, "run_times": ["a batch of r²SCAN relaxations in our DFT code, 46 runs (105 atoms): 11 to 577 s each on 16 vCPUs (AMD EPYC).", "a batch of HSE06 relaxations in our DFT code, 24 runs (105 atoms): 44 to 1,737 s each on 16 vCPUs (AMD EPYC).", "a batch of HSE06 single points in our DFT code, 6 runs (105 atoms): 79 to 146 s each on 16 vCPUs (AMD EPYC)."]}